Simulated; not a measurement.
{"formula": "Sc4CoIr2", "space_group": "R-3m", "property": "magnetic ground state among collinear orders", "method": {"name": "r²SCAN", "program": "dft", "known_error": "On metals of V to Ni other than oxides and halides in our tests, it told rightly whether a magnet has a net moment or is an antiferromagnet in 82 of 96, made strong magnets' net moments 14% too large on average, and gave moments to 13 of 22 that have no magnetic order. Its competing phases and elements may have used any of our builds. Put on one zero, their energies agreed within 0.13 meV per atom in nine of ten, but about one magnetic run in fifty ended in another state."}, "notes": ["The moments are spins alone, and a site's is that within a sphere whose radius is about 0.4 of its atom's shortest bond.", "The values with spin–orbit coupling rest on a further run, with no atom moved and the spins started along c. All the others leave it out.", "r²SCAN puts the magnetic metals Cr, Fe and Co too low in energy beside many of their compounds, so one that has been made can seem unstable, most of all where that element is among its competing phases.", "Plain r²SCAN's moments in the antiferromagnetic metals that we tested were about right where the measured ones are large, but 1 to 2 μB too high where those are about 2 μB or less. Plain r²SCAN also gives moments, small or large, to many metals that have no magnetic order."], "caution": "Some of these results are doubtful; see the notes after them.", "values": {"magnetic_order": "antiferromagnetic", "kind_of_order_is_decided_in_this_method": true, "net_moment_μB_per_formula_unit": 0.0, "site_moments_μB": {"Co": [1.22, -1.22], "Ir": [0.05, -0.05]}, "with_spin_orbit": {"sizes_of_spin_moments_μB": {"Co": 1.26}}, "without_it_on_the_same_k_points": {"sizes_of_spin_moments_μB": {"Co": 1.23}}, "list_of_orders": [{"order": "the ground state's order (spins opposed in 2/3 of the Co–Co pairs at 4.51 Å and 2/3 at 7.74 Å)", "energy_meV_per_magnetic_atom": -11.0}, {"order": "parallel spins on Co", "energy_meV_per_magnetic_atom": 0}, {"order": "spins opposed in none of the Co–Co pairs at 4.51 Å and all at 7.74 Å", "energy_meV_per_magnetic_atom": 0.2}, {"order": "spins opposed in 2/3 of the Co–Co pairs at 4.51 Å and 1/3 at 7.74 Å", "energy_meV_per_magnetic_atom": 5.2}]}, "structure": {"cell": {"a": 4.502, "c": 21.918}, "sites": [["Sc", "6c", 0, 0, 0.126], ["Sc", "6c", 0, 0, 0.3768], ["Co", "3a", 0, 0, 0], ["Ir", "6c", 0, 0, 0.252]], "relaxed_in": "r²SCAN", "starting_structure": "a calculated one from the Alexandria database"}, "ground_state": {"method": "r²SCAN", "program": "dft", "energy_above_hull_meV_per_atom": 50}, "notes_on_the_results": {"notes": ["By their coarse meshes of k-points, the list's energies can be several meV off.", "Spins are opposed in 2/3 of the Co–Co pairs at 4.50 Å. The spins form alternating (012) layers, 3.7 Å apart.", "This is the lowest state found from five collinear starts. The list's distances and energies, per Co, are from rougher runs with fewer k-points, on the structure relaxed from parallel spins. With the two compared states relaxed and with the full k-points, this state lies 17.4 meV per Co below the state whose large Co spins are parallel. The list leaves out the state without moments, which lies at +78.", "In its magnetic order, a distortion strains the crystal by up to 0.5%, which is averaged out in the structure that is given.", "Spin–orbit coupling takes the ground state's density of states at the Fermi level from 0.56 to 0.67 per eV per atom."]}}